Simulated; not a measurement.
{"property": "hyperfine couplings of a paramagnetic defect, as ESR and ENDOR would see them", "host": "wurtzite AlN", "formula": "AlN", "defect": "Mg on a site of Al next to Ti on a site of Al", "symbol": "Mg_Al–Ti_Al", "charge": 1, "spin_S": "1/2", "method": "Every coupling is calculated by DFT, and not measured, in the plane-wave PAW program VASP 6.6.1 (a patched build), with the tensors as in Szász, Hornos, Marsman and Gali (Phys. Rev. B 88, 075202). Each is under its method's name: the screened hybrid HSE06; DD-PBE0, an unscreened hybrid with a share of 1/ε∞ = 0.236 of exact exchange (with ε∞ from r²SCAN in our DFT code); the meta-GGA r²SCAN; or the GGA PBEsol. With less exact exchange a trapped carrier tends to spread further. The cell has 160 sites, on r²SCAN's lattice from our DFT code, with the Γ point alone, a cutoff of 405 eV and the PAW files Al_GW, Mg_pv, N and Ti_sv. The starting structure and the spin came from an earlier search over sites, shapes and spins, in r²SCAN and HSE06 in our DFT code. HSE06 relaxed it at that spin, aiming at forces under 0.05 eV/Å. Each method was then made self-consistent at that one structure and spin, from HSE06's orbitals. To show the one k-point's error, which is probably smaller in the hybrids, PBEsol was also run on a 2×2×2 Monkhorst–Pack mesh. The contact term includes VASP's perturbative term for the core's polarisation at N and Ti, which VASP finds with a GGA's potential in every method. It leaves out the frozen core's polarisation at Al and Mg. The calculation is scalar-relativistic, with no spin–orbit coupling, and so has no g shift and no orbital term. It has no vibrations either. Nuclear spins, moments and abundances are from EasySpin's table, after Stone (IAEA INDC(NDS)-0658 and 0650).", "lab_check": "For nuclei other than transition-metal guests' own, the method passed its check against 73 measured couplings of 45 centres: HSE06's median error in a coupling's size was 7%, with 65 within 30%. DD-PBE0's was 7%, r²SCAN's 10% and PBEsol's 19%. HSE06's median error in 16 measured quadrupole couplings' sizes was 8%, and 58 of 71 centres had the point group of their source's model. Signs weren't checked, and many of the measured values were read from abstracts or from others' tables. Another 8 measured centres have no finished calculation.", "known_error": "In tests in HSE06 on a few centres, the largest coupling of the atom with the most spin changed by up to 7% in a cell twice as large (5 centres, in SiC, AlN, Si₃N₄ and HfO₂), by up to 3% with a higher cutoff and finer grids (9 centres), and by under 1% when relaxed further (10). In the first two of those tests, weaker couplings changed by up to 11% and 6%. All of those were at the Γ point. For five more centres in smaller cells of InGaZnO₄, In₂O₃ and ZnO, three of them at a mean-value point, the higher cutoff and finer grids changed none by over 4%. In narrower gaps the spin reaches further, and the errors are larger: for Se⁺ in Si, in PBEsol, 512 sites on a mesh changed the nearest Si's coupling by about 20%, and a weaker one by over a factor of two. Each PAW file was tested on a few small radicals or free ions, against all-electron X2C in PySCF in the same functional, with the coupling's operator by our own code. Each isotope below has VASP's error in a for the worst test with s-like spin, and for the worst with pure p or d spin, whose a comes from polarisation alone, where there was such a test. Those errors are percentages of the all-electron HSE06 value, and a positive one lies on the side away from zero. With p or d spin, much of r²SCAN's and PBEsol's difference from HSE06 in a is this error in the core's treatment, so b and the atoms' spins compare the functionals more fairly. The field gradients weren't tested in that way. Quadrupole couplings of B, Zn, Ga, Ge and In may be somewhat off. Searching 61 defects again, with three times the random moves, found a lower state at 7 of their 183 stable charges (4%).", "definitions": "Couplings are for H = S·A·I, with the state's whole spin S, and include the sign of the isotope's magnetic moment. The isotropic part a is the contact term. The axial part b is half of the dipolar principal value of largest size, so an axial tensor has a + 2b along its axis and a − b across it. At g = 2, 28.0 MHz splits a line by 1 mT. Vzz is the electric field gradient's principal value of largest size, and η is |Vxx − Vyy|/|Vzz|. In the methods other than HSE06, b and Vzz are from the principal values whose axes lie nearest to HSE06's. An atom's spin is the net spin, in electrons, of all the space that is nearer to it than to any other atom, so a vacancy's is shared among its neighbours. The parts by angular momentum are those within its PAW sphere, which misses much of a diffuse orbital and can take in some of a neighbour's. Places are in Å from the defect's middle. They and the axes are in the Cartesian frame of the primitive cell below. A small v is a vacancy.", "notes": ["The quadrupole coupling of Al may be somewhat too small, through its PAW file."], "structure_in_HSE06": {"in_words": "One Mg lies on a 4-fold site of Al, with 4 N at 1.98 to 2.21 Å. One Ti lies on a 4-fold site of Al, with 4 N at 1.88 to 1.93 Å. Those two atoms are 3.05 Å apart.", "atoms_as_element_x_y_z_spin": ["Mg 0.80 0.46 1.22 0.03", "Ti -0.80 -0.46 -1.22 0.00", "N -0.89 -0.52 0.66 0.01", "N -2.37 0.47 -1.78 0.00", "N -0.78 -2.29 -1.78 0.00", "N 0.81 0.47 -1.73 0.00", "N 2.45 -0.52 0.71 0.04", "N 0.78 2.38 0.71 0.04", "N 0.78 0.45 3.43 0.66"]}, "spin_on_all_atoms_by_element": {"HSE06": {"Al": -0.01, "Mg": 0.03, "N": 0.98, "Ti": 0.0}, "DD-PBE0": {"Al": -0.01, "Mg": 0.03, "N": 0.98, "Ti": 0.0}, "r²SCAN": {"Al": -0.01, "Mg": 0.02, "N": 0.98, "Ti": 0.0}, "PBEsol": {"Al": 0.02, "Mg": 0.02, "N": 0.96, "Ti": 0.0}, "PBEsol on the mesh": {"Al": 0.02, "Mg": 0.02, "N": 0.96, "Ti": 0.0}}, "isotopes": {"²⁵Mg": {"I": "5/2", "γ/2π_MHz/T": -2.608, "Q_barn": 0.199, "natural_abundance_percent": 10.0, "tests_on_radicals": {"with s-like spin": {"all_electron_a_in_HSE06_MHz": -177, "VASP's_error_percent": {"HSE06": 0, "r²SCAN": -6, "PBEsol": 0}}, "VASP's_error_in_b_in_HSE06_percent": 1}}, "⁴⁷Ti": {"I": "5/2", "γ/2π_MHz/T": -2.404, "Q_barn": 0.302, "natural_abundance_percent": 7.44, "tests_on_radicals": {"with pure d spin": {"all_electron_a_in_HSE06_MHz": 54.8, "VASP's_error_percent": {"HSE06": 21, "r²SCAN": -7}}, "with s-like spin": {"all_electron_a_in_HSE06_MHz": -40.1, "VASP's_error_percent": {"HSE06": -18, "r²SCAN": 28, "PBEsol": -20}}, "VASP's_error_in_b_in_HSE06_percent": 6}}, "¹⁴N": {"I": "1", "γ/2π_MHz/T": 3.078, "Q_barn": 0.02044, "natural_abundance_percent": 99.632, "tests_on_radicals": {"with s-like spin": {"all_electron_a_in_HSE06_MHz": 127, "VASP's_error_percent": {"HSE06": 2, "r²SCAN": 13, "PBEsol": 5}}, "with pure p spin": {"all_electron_a_in_HSE06_MHz": 26.2, "VASP's_error_percent": {"HSE06": 6, "r²SCAN": 67, "PBEsol": 22}}, "VASP's_error_in_b_in_HSE06_percent": 3}}, "²⁷Al": {"I": "5/2", "γ/2π_MHz/T": 11.103, "Q_barn": 0.1466, "natural_abundance_percent": 100.0, "tests_on_radicals": {"with s-like spin": {"all_electron_a_in_HSE06_MHz": 640, "VASP's_error_percent": {"HSE06": -1, "r²SCAN": -5, "PBEsol": 0}}, "with pure p spin": {"all_electron_a_in_HSE06_MHz": -118, "VASP's_error_percent": {"HSE06": 4, "r²SCAN": 11, "PBEsol": -4}}, "VASP's_error_in_b_in_HSE06_percent": 0}}}, "about_the_shells": "No symmetry was imposed on the runs. The approximate point group has those of the crystal's operations that keep the nearby atoms within 0.07 Å (0.2 Å in a flexible network, if its bonds match), and the main spins and their couplings within 15%, in HSE06 or on a mesh if one was run. Spins and tensors are averaged over it, since the supercell and its k-point often have less symmetry than the defect. Where they split like nuclei by more than that, the group found is too low. A shell is the nuclei of one element that lie about as far from the defect's middle and whose principal values match within about 5% of the largest, by symmetry or by chance. Its values are their mean, and its place, neighbours and axis are those of one of them. Only the defect's own atoms, those with the most spin and the most strongly coupled are given, and none that lies nearly as close to the defect's image in the next cell. The values are for one frozen structure, whose spin can be gathered on fewer atoms than ESR finds. A real centre that hops or tunnels between like distortions shows their average, and one on another of the host's sites may differ.", "approximate_point_group": "Cs", "shells": [{"nucleus": "²⁵Mg", "count": 1, "role": "the defect's own", "place_Å": "0.80 0.46 1.22", "from_the_nearest_atom_with_the_most_spin_Å": 2.21, "neighbours": "4 N at 1.98 to 2.21 Å", "spin_on_each_atom": {"HSE06": 0.027, "DD-PBE0": 0.027, "r²SCAN": 0.023, "PBEsol": 0.021, "PBEsol on the mesh": 0.023}, "spin_in_its_sphere_in_HSE06": {"s": -0.003, "p": 0.008, "d": 0.005}, "isotropic_a_MHz": {"HSE06": 8.52, "DD-PBE0": 8.52, "r²SCAN": 6.87, "PBEsol": 3.96, "PBEsol on the mesh": 4.41}, "axial_b_MHz": {"HSE06": -2.09, "DD-PBE0": -2.08, "r²SCAN": -1.8, "PBEsol": -1.36, "PBEsol on the mesh": -1.49}, "principal_values_in_HSE06_MHz": [10.6, 10.6, 4.35], "axis_of_b_in_HSE06": "-0.14 -0.08 0.99", "quadrupole_coupling_eQVzz/h_MHz": {"HSE06": 19.7, "DD-PBE0": 19.6, "r²SCAN": 17.6, "PBEsol": 14.3, "PBEsol on the mesh": 14.9}, "η_in_HSE06": 0.38}, {"nucleus": "⁴⁷Ti", "count": 1, "role": "the defect's own", "place_Å": "-0.80 -0.46 -1.22", "from_the_nearest_atom_with_the_most_spin_Å": 4.99, "neighbours": "4 N at 1.88 to 1.93 Å", "spin_on_each_atom": {"HSE06": 0.001, "DD-PBE0": 0.002, "r²SCAN": 0.002, "PBEsol": 0.002, "PBEsol on the mesh": 0.002}, "spin_in_its_sphere_in_HSE06": {"d": 0.001}, "isotropic_a_MHz": {"HSE06": -0.74, "DD-PBE0": -0.76, "r²SCAN": -0.72, "PBEsol": -0.39, "PBEsol on the mesh": -0.96}, "core's_part_of_a_in_HSE06_MHz": 0.06, "axial_b_MHz": {"HSE06": -0.12, "DD-PBE0": -0.12, "r²SCAN": -0.11, "PBEsol": -0.1, "PBEsol on the mesh": -0.1}, "principal_values_in_HSE06_MHz": [-0.97, -0.63, -0.62], "axis_of_b_in_HSE06": "-0.28 -0.16 0.95", "quadrupole_coupling_eQVzz/h_MHz": {"HSE06": 11.7, "DD-PBE0": 11.7, "r²SCAN": 11.8, "PBEsol": 10.8, "PBEsol on the mesh": 10.7}, "η_in_HSE06": 0.37}, {"nucleus": "¹⁴N", "count": 1, "role": "the one with the most spin in HSE06", "place_Å": "0.78 0.45 3.43", "neighbours": "3 Al at 1.91 Å and 1 Mg at 2.21 Å", "spin_on_each_atom": {"HSE06": 0.656, "DD-PBE0": 0.652, "r²SCAN": 0.538, "PBEsol": 0.387, "PBEsol on the mesh": 0.422}, "spin_in_its_sphere_in_HSE06": {"s": 0.014, "p": 0.431}, "isotropic_a_MHz": {"HSE06": 16.6, "DD-PBE0": 16.0, "r²SCAN": 30.1, "PBEsol": 8.51, "PBEsol on the mesh": 9.53}, "core's_part_of_a_in_HSE06_MHz": -30.8, "axial_b_MHz": {"HSE06": 31.0, "DD-PBE0": 30.9, "r²SCAN": 26.0, "PBEsol": 18.0, "PBEsol on the mesh": 19.7}, "principal_values_in_HSE06_MHz": [78.6, -14.4, -14.4], "axis_of_b_in_HSE06": "-0.02 -0.01 1.00", "quadrupole_coupling_eQVzz/h_MHz": {"HSE06": 5.23, "DD-PBE0": 5.21, "r²SCAN": 4.21, "PBEsol": 2.87, "PBEsol on the mesh": 3.17}, "η_in_HSE06": 0.0}, {"nucleus": "²⁷Al", "count": 1, "place_Å": "-0.84 -0.48 3.83", "from_the_nearest_atom_with_the_most_spin_Å": 1.91, "neighbours": "4 N at 1.87 to 1.91 Å", "spin_on_each_atom": {"HSE06": -0.002, "DD-PBE0": -0.002, "r²SCAN": -0.002, "PBEsol": 0.002, "PBEsol on the mesh": 0.001}, "spin_in_its_sphere_in_HSE06": {"s": -0.003, "p": -0.004, "d": 0.004}, "isotropic_a_MHz": {"HSE06": -27.0, "DD-PBE0": -26.8, "r²SCAN": -23.2, "PBEsol": -15.6, "PBEsol on the mesh": -16.6}, "axial_b_MHz": {"HSE06": 1.24, "DD-PBE0": 1.25, "r²SCAN": 0.9, "PBEsol": 0.71, "PBEsol on the mesh": 0.81}, "principal_values_in_HSE06_MHz": [-28.8, -27.7, -24.5], "axis_of_b_in_HSE06": "0.83 0.48 -0.29", "quadrupole_coupling_eQVzz/h_MHz": {"HSE06": 5.71, "DD-PBE0": 5.7, "r²SCAN": 4.91, "PBEsol": 4.34, "PBEsol on the mesh": 4.48}, "η_in_HSE06": 0.23}, {"nucleus": "²⁷Al", "count": 2, "place_Å": "2.40 -0.48 3.82", "from_the_nearest_atom_with_the_most_spin_Å": 1.91, "neighbours": "4 N at 1.87 to 1.91 Å", "spin_on_each_atom": {"HSE06": -0.004, "DD-PBE0": -0.004, "r²SCAN": -0.004, "PBEsol": 0.0, "PBEsol on the mesh": -0.001}, "spin_in_its_sphere_in_HSE06": {"s": -0.003, "p": -0.005, "d": 0.004}, "isotropic_a_MHz": {"HSE06": -26.2, "DD-PBE0": -25.9, "r²SCAN": -22.5, "PBEsol": -15.6, "PBEsol on the mesh": -16.4}, "axial_b_MHz": {"HSE06": 0.99, "DD-PBE0": 0.99, "r²SCAN": 0.64, "PBEsol": 0.45, "PBEsol on the mesh": 0.54}, "principal_values_in_HSE06_MHz": [-27.6, -26.7, -24.2], "axis_of_b_in_HSE06": "0.83 -0.47 0.29", "quadrupole_coupling_eQVzz/h_MHz": {"HSE06": 5.81, "DD-PBE0": 5.8, "r²SCAN": 5.09, "PBEsol": 4.59, "PBEsol on the mesh": 4.72}, "η_in_HSE06": 0.44}, {"nucleus": "²⁷Al", "count": 1, "caution": "Some of these results are doubtful; see the notes after them.", "place_Å": "0.78 0.45 6.30", "from_the_nearest_atom_with_the_most_spin_Å": 2.87, "neighbours": "4 N at 1.89 Å", "spin_on_each_atom": {"HSE06": -0.005, "DD-PBE0": -0.004, "r²SCAN": -0.004, "PBEsol": -0.003, "PBEsol on the mesh": -0.002}, "spin_in_its_sphere_in_HSE06": {"s": 0.001, "p": -0.002, "d": -0.001}, "isotropic_a_MHz": {"HSE06": 8.61, "DD-PBE0": 8.69, "r²SCAN": 6.01, "PBEsol": 3.08, "PBEsol on the mesh": 5.96}, "axial_b_MHz": {"HSE06": 0.45, "DD-PBE0": 0.45, "r²SCAN": 0.4, "PBEsol": 0.32, "PBEsol on the mesh": 0.36}, "principal_values_in_HSE06_MHz": [9.5, 8.18, 8.16], "axis_of_b_in_HSE06": "0.01 0.01 1.00", "quadrupole_coupling_eQVzz/h_MHz": {"HSE06": 1.08, "DD-PBE0": 1.09, "r²SCAN": 1.27, "PBEsol": 1.43, "PBEsol on the mesh": 1.34}, "η_in_HSE06": 0.02, "notes_on_the_results": {"caution": ["Between the one k-point and the mesh, PBEsol differs by over a third in this shell's largest hyperfine coupling, so every method is rough there."]}}, {"nucleus": "¹⁴N", "count": 1, "place_Å": "-0.78 -0.45 5.71", "from_the_nearest_atom_with_the_most_spin_Å": 2.91, "neighbours": "4 Al at 1.89 to 1.90 Å", "spin_on_each_atom": {"HSE06": 0.06, "DD-PBE0": 0.061, "r²SCAN": 0.065, "PBEsol": 0.061, "PBEsol on the mesh": 0.064}, "spin_in_its_sphere_in_HSE06": {"s": 0.002, "p": 0.045}, "isotropic_a_MHz": {"HSE06": 2.64, "DD-PBE0": 2.55, "r²SCAN": 3.82, "PBEsol": 1.5, "PBEsol on the mesh": 1.38}, "core's_part_of_a_in_HSE06_MHz": -3.28, "axial_b_MHz": {"HSE06": 3.4, "DD-PBE0": 3.42, "r²SCAN": 3.59, "PBEsol": 3.19, "PBEsol on the mesh": 3.34}, "principal_values_in_HSE06_MHz": [9.44, -0.78, -0.74], "axis_of_b_in_HSE06": "-0.46 -0.27 0.85", "quadrupole_coupling_eQVzz/h_MHz": {"HSE06": 0.42, "DD-PBE0": 0.42, "r²SCAN": 0.42, "PBEsol": 0.37, "PBEsol on the mesh": 0.38}, "η_in_HSE06": 0.08}, {"nucleus": "¹⁴N", "count": 2, "place_Å": "2.34 -0.45 5.71", "from_the_nearest_atom_with_the_most_spin_Å": 2.9, "neighbours": "4 Al at 1.89 to 1.90 Å", "spin_on_each_atom": {"HSE06": 0.057, "DD-PBE0": 0.058, "r²SCAN": 0.062, "PBEsol": 0.059, "PBEsol on the mesh": 0.062}, "spin_in_its_sphere_in_HSE06": {"s": 0.002, "p": 0.043}, "isotropic_a_MHz": {"HSE06": 2.56, "DD-PBE0": 2.47, "r²SCAN": 3.7, "PBEsol": 1.47, "PBEsol on the mesh": 1.34}, "core's_part_of_a_in_HSE06_MHz": -3.13, "axial_b_MHz": {"HSE06": 3.25, "DD-PBE0": 3.26, "r²SCAN": 3.45, "PBEsol": 3.08, "PBEsol on the mesh": 3.23}, "principal_values_in_HSE06_MHz": [9.05, -0.7, -0.66], "axis_of_b_in_HSE06": "0.45 -0.26 0.86", "quadrupole_coupling_eQVzz/h_MHz": {"HSE06": 0.39, "DD-PBE0": 0.39, "r²SCAN": 0.4, "PBEsol": 0.38, "PBEsol on the mesh": 0.37}, "η_in_HSE06": 0.17}], "agreement_between_methods": {"about": "Each is against HSE06. The overlap is 1 − Σ|s − s′|/Σ(|s| + |s′|) over all atoms, and is 1 where their spins are the same. The counts and the mean are over the shells above that have a principal value of 5 MHz or more in HSE06, and the mean is of the changes' sizes, in the principal value whose axis lies nearest to that of HSE06's largest. DD-PBE0 has nearly HSE06's share of exact exchange in this host, so their agreement is little test.", "DD-PBE0": {"overlap_of_the_atoms'_spins": 1.0, "shells_with_the_same_sign_of_a": "7 of 7", "same_strongest_shell": true, "mean_change_in_the_largest_principal_value_percent": 1}, "r²SCAN": {"overlap_of_the_atoms'_spins": 0.88, "shells_with_the_same_sign_of_a": "7 of 7", "same_strongest_shell": true, "mean_change_in_the_largest_principal_value_percent": 16}, "PBEsol": {"overlap_of_the_atoms'_spins": 0.73, "shells_with_the_same_sign_of_a": "7 of 7", "same_strongest_shell": true, "mean_change_in_the_largest_principal_value_percent": 39}}, "host_crystal": {"space_group": "P6_3mc", "primitive_cell_Å": ["3.1071 0.0000 0.0000", "-1.5536 2.6908 0.0000", "0.0000 0.0000 4.9789"], "supercell_matrix": [[-4, 0, 0], [1, -2, 2], [2, 5, 0]], "nearest_image_Å": 12.4}, "run_times": ["a rough start in PBEsol or PBEsol+U, an HSE06 relaxation, and the couplings in HSE06 and then in the three other methods, and in PBEsol on a mesh, in VASP (160 atoms): 4,271 s on 16 vCPUs (AMD EPYC)."]}